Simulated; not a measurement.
{"material": "amorphous Hf₀.₇Ge₀.₃O₂ on monolayer MoSe₂", "family": "amorphous insulators on monolayer channels", "design": {"channel": "MoSe2", "host": "Hf", "guest": "Ge", "share": 0.3, "nitrogen": 0}, "what": "one cell of amorphous Hf₀.₇Ge₀.₃O₂", "formula": "Hf24Ge10O68", "method": "Quenched from the melt with the learned potential PET-MAD, which also gave the vibrations, and relaxed with its cell in r²SCAN (our DFT code). The gap with vibrations is from one snapshot, so its difference from the gap at rest is noisy. A gap is at Γ. It passes over one filled level for every 20 anions, and up to as many empty ones that are spread over fewer than ten atoms. The optical permittivity is from r²SCAN in VASP.", "check_against_measurements": {"summary": "This method failed its check, against 20 barriers for holes by photoemission on MoS₂ and WS₂ of one or more layers. A change of insulator was 1.31 eV off (root mean square), where 0.5 was allowed and predicting no change gives 1.28. The values were 1.0 eV off, and the worst, one each of TiO₂ and ZnO, 2.5 eV. Three changes of channel on silica were 0.95 eV off, against 0.57. Six conduction edges by internal photoemission were from 0.4 eV too low to 1.4 eV too high. These figures are from before hydrogen was tethered to the anions in the melt. The channel's gap, which the barrier for electrons subtracts, is unchecked, as are the density, the permittivity and the bonds.", "properties": {}}, "caveats": ["By our own rule, a cell is partly crystallised if its cations' strongest Bragg peak is over half a perfect crystal's. Glassy ones have 0.15 to 0.4 of it, and some lie between.", "The hybrid's gaps of these glasses can miss those of real films by about 2 eV either way. Silica's is 9.9 eV against a measured 8.9 (Afanas'ev and Stesmans, 2000)."], "quench_ps": 13.8, "partly_crystallised": false, "density_g_cm3": 7.092, "optical_permittivity_zz": 3.638, "gap_ev": {"r2scan": 3.937, "hse06": 5.035, "dielectric_dependent_pbe0": 6.032, "dielectric_dependent_pbe0_with_vibrations": 5.737}, "cations": {"Ge": {"anions_around": 4.1, "median_bond_angstrom": 1.754}, "Hf": {"anions_around": 6.125, "median_bond_angstrom": 2.1}}, "largest_force_left_ev_angstrom": 0.023, "structure_from_learned_potential": {"lattice_angstrom": [[11.24, 0.0, 0.0], [0.0, 11.24, 0.0], [0.0, 0.0, 11.24]], "sites_fractional": [["O", 0.0076, 0.3316, 0.5265], ["Ge", 0.4402, 0.3405, 0.864], ["Hf", 0.8474, 0.2646, 0.5625], ["O", 0.9403, 0.7945, 0.3417], ["Ge", 0.1761, 0.9281, 0.705], ["O", 0.6046, 0.2179, 0.2735], ["O", 0.5596, 0.4761, 0.2914], ["Ge", 0.9733, 0.2952, 0.8199], ["O", 0.0529, 0.9802, 0.4872], ["O", 0.6144, 0.6676, 0.5625], ["Hf", 0.4171, 0.1427, 0.319], ["O", 0.1124, 0.3214, 0.7538], ["O", 0.8156, 0.8354, 0.7941], ["O", 0.9419, 0.5398, 0.4335], ["O", 0.1657, 0.8107, 0.3545], ["Hf", 0.9915, 0.0821, 0.0615], ["O", 0.5309, 0.0262, 0.8866], ["O", 0.9935, 0.7057, 0.1035], ["Hf", 0.1646, 0.3974, 0.2276], ["O", 0.8468, 0.5636, 0.6916], ["O", 0.5497, 0.2558, 0.7913], ["Hf", 0.0602, 0.8383, 0.2037], ["O", 0.3073, 0.2756, 0.2167], ["O", 0.7818, 0.3639, 0.2931], ["O", 0.0269, 0.8766, 0.7011], ["O", 0.7355, 0.2912, 0.9332], ["O", 0.4319, 0.289, 0.4255], ["O", 0.7313, 0.9118, 0.4274], ["O", 0.7455, 0.4267, 0.5175], ["O", 0.524, 0.6023, 0.0466], ["Hf", 0.0298, 0.8081, 0.4975], ["Hf", 0.6132, 0.361, 0.4106], ["Hf", 0.5679, 0.8371, 0.4692], ["O", 0.9829, 0.4747, 0.1868], ["O", 0.3134, 0.233, 0.8671], ["O", 0.8692, 0.1906, 0.1219], ["O", 0.7325, 0.4663, 0.073], ["Hf", 0.0981, 0.487, 0.5184], ["O", 0.8492, 0.3359, 0.7359], ["Hf", 0.7738, 0.8242, 0.2674], ["O", 0.8664, 0.6306, 0.9139], ["O", 0.2307, 0.8619, 0.5768], ["O", 0.7723, 0.6074, 0.3217], ["O", 0.5742, 0.902, 0.6341], ["O", 0.8693, 0.1411, 0.3975], ["Hf", 0.9046, 0.0108, 0.7754], ["Ge", 0.876, 0.4895, 0.2989], ["O", 0.3305, 0.2265, 0.6285], ["O", 0.6269, 0.148, 0.0422], ["Hf", 0.5649, 0.9774, 0.0735], ["Ge", 0.378, 0.3581, 0.5567], ["O", 0.3105, 0.6687, 0.9401], ["Hf", 0.8485, 0.8018, 0.994], ["Hf", 0.9433, 0.6996, 0.7405], ["O", 0.0811, 0.2671, 0.3008], ["Hf", 0.3184, 0.1994, 0.059], ["O", 0.5238, 0.7316, 0.8194], ["O", 0.1733, 0.5038, 0.3607], ["Hf", 0.7777, 0.4632, 0.8888], ["Hf", 0.7843, 0.6018, 0.5283], ["O", 0.4447, 0.328, 0.0166], ["O", 0.0731, 0.6496, 0.6059], ["O", 0.0632, 0.0228, 0.2257], ["O", 0.6786, 0.2078, 0.5027], ["Hf", 0.6969, 0.0819, 0.3733], ["Ge", 0.2752, 0.8983, 0.4269], ["O", 0.9107, 0.1207, 0.6423], ["O", 0.8727, 0.7566, 0.5709], ["Ge", 0.2247, 0.2157, 0.7399], ["O", 0.5222, 0.0246, 0.4021], ["Hf", 0.0395, 0.1156, 0.3739], ["Ge", 0.4569, 0.7124, 0.9664], ["O", 0.7318, 0.0624, 0.8006], ["Ge", 0.639, 0.1641, 0.8829], ["Hf", 0.6256, 0.8985, 0.7984], ["Hf", 0.0291, 0.5535, 0.0208], ["O", 0.2627, 0.4539, 0.5758], ["O", 0.6384, 0.507, 0.7971], ["O", 0.2535, 0.8789, 0.8276], ["O", 0.9593, 0.1552, 0.8829], ["Hf", 0.7239, 0.2858, 0.1245], ["O", 0.1773, 0.8523, 0.067], ["O", 0.7515, 0.7194, 0.1212], ["Hf", 0.6263, 0.6005, 0.1892], ["O", 0.1757, 0.4749, 0.0652], ["O", 0.4547, 0.843, 0.047], ["O", 0.6059, 0.75, 0.3025], ["O", 0.894, 0.9082, 0.1434], ["Ge", 0.2006, 0.7771, 0.9348], ["O", 0.9593, 0.4132, 0.924], ["O", 0.1479, 0.1634, 0.0418], ["O", 0.69, 0.8854, 0.9774], ["O", 0.1539, 0.0797, 0.7238], ["O", 0.402, 0.4653, 0.7836], ["O", 0.0809, 0.6873, 0.8804], ["O", 0.6798, 0.9783, 0.2137], ["Hf", 0.5227, 0.5744, 0.7004], ["O", 0.4146, 0.0758, 0.1466], ["O", 0.5114, 0.44, 0.5685], ["O", 0.4013, 0.8153, 0.4231], ["O", 0.2736, 0.0487, 0.3836], ["O", 0.9644, 0.9448, 0.9387]]}, "structure_after_r2scan": {"lattice_angstrom": [[11.813, 0.112, -0.048], [0.112, 10.945, -0.13], [-0.048, -0.13, 11.045]], "sites_fractional": [["O", 0.0169, 0.2813, 0.4993], ["Ge", 0.4366, 0.3491, 0.8642], ["Hf", 0.8409, 0.2551, 0.5511], ["O", 0.9511, 0.7679, 0.3476], ["Ge", 0.1689, 0.9343, 0.7131], ["O", 0.6198, 0.2186, 0.2732], ["O", 0.5771, 0.4687, 0.2782], ["Ge", 0.9883, 0.3021, 0.8054], ["O", 0.0433, 0.975, 0.4707], ["O", 0.6234, 0.6676, 0.5653], ["Hf", 0.4066, 0.1283, 0.3259], ["O", 0.1159, 0.3354, 0.726], ["O", 0.8245, 0.8405, 0.8034], ["O", 0.9348, 0.5082, 0.4543], ["O", 0.1672, 0.7943, 0.3602], ["Hf", 0.0075, 0.1187, 0.0723], ["O", 0.5397, 0.0292, 0.8813], ["O", 0.9891, 0.7188, 0.0995], ["Hf", 0.1454, 0.3813, 0.2168], ["O", 0.8455, 0.5651, 0.7064], ["O", 0.5427, 0.2612, 0.7929], ["Hf", 0.0565, 0.8412, 0.2139], ["O", 0.2916, 0.2705, 0.2274], ["O", 0.7887, 0.362, 0.2951], ["O", 0.0266, 0.8843, 0.7093], ["O", 0.7353, 0.2972, 0.9175], ["O", 0.4404, 0.2861, 0.4184], ["O", 0.7284, 0.9043, 0.4346], ["O", 0.737, 0.4243, 0.5252], ["O", 0.5223, 0.6108, 0.0432], ["Hf", 0.032, 0.7993, 0.503], ["Hf", 0.6127, 0.3594, 0.4101], ["Hf", 0.5656, 0.8346, 0.4653], ["O", 0.9748, 0.4851, 0.188], ["O", 0.3104, 0.2487, 0.8606], ["O", 0.8619, 0.2002, 0.1021], ["O", 0.7341, 0.4733, 0.0667], ["Hf", 0.0926, 0.4605, 0.5318], ["O", 0.8696, 0.3401, 0.7191], ["Hf", 0.7833, 0.8078, 0.2839], ["O", 0.8737, 0.6367, 0.9205], ["O", 0.2147, 0.853, 0.584], ["O", 0.7794, 0.6109, 0.3368], ["O", 0.5821, 0.9043, 0.6328], ["O", 0.8591, 0.1321, 0.3886], ["Hf", 0.9016, 0.0147, 0.7868], ["Ge", 0.8778, 0.4874, 0.3062], ["O", 0.3394, 0.2315, 0.6197], ["O", 0.6247, 0.1603, 0.0408], ["Hf", 0.5694, 0.984, 0.0733], ["Ge", 0.3806, 0.3658, 0.5462], ["O", 0.3179, 0.6763, 0.9256], ["Hf", 0.8468, 0.8133, 0.0096], ["Hf", 0.9478, 0.6996, 0.7499], ["O", 0.043, 0.2466, 0.2408], ["Hf", 0.322, 0.2095, 0.0608], ["O", 0.524, 0.7402, 0.8179], ["O", 0.1465, 0.4723, 0.3675], ["Hf", 0.7851, 0.4679, 0.8753], ["Hf", 0.7845, 0.5997, 0.5391], ["O", 0.4355, 0.339, 0.0203], ["O", 0.068, 0.6319, 0.6144], ["O", 0.0631, 0.0235, 0.2204], ["O", 0.6802, 0.2028, 0.5064], ["Hf", 0.6926, 0.0746, 0.3683], ["Ge", 0.2735, 0.878, 0.4355], ["O", 0.8935, 0.1108, 0.6401], ["O", 0.8815, 0.7521, 0.5779], ["Ge", 0.2327, 0.2278, 0.7263], ["O", 0.523, 0.0175, 0.3973], ["Hf", 0.0228, 0.1282, 0.3809], ["Ge", 0.4544, 0.7232, 0.963], ["O", 0.7348, 0.065, 0.8071], ["Ge", 0.6384, 0.172, 0.8795], ["Hf", 0.6356, 0.9, 0.7974], ["Hf", 0.0238, 0.5597, 0.0232], ["O", 0.2608, 0.4526, 0.5661], ["O", 0.6451, 0.513, 0.7918], ["O", 0.2318, 0.8986, 0.8486], ["O", 0.9854, 0.1613, 0.8716], ["Hf", 0.7243, 0.2943, 0.1234], ["O", 0.1815, 0.8329, 0.0866], ["O", 0.7568, 0.7134, 0.1265], ["Hf", 0.6301, 0.6012, 0.178], ["O", 0.1661, 0.4796, 0.0696], ["O", 0.4527, 0.8572, 0.0466], ["O", 0.6071, 0.7447, 0.3025], ["O", 0.8841, 0.9021, 0.1744], ["Ge", 0.2009, 0.7738, 0.9429], ["O", 0.9636, 0.4168, 0.9162], ["O", 0.158, 0.1922, 0.0354], ["O", 0.6849, 0.878, 0.981], ["O", 0.1649, 0.0912, 0.6995], ["O", 0.4112, 0.4773, 0.7805], ["O", 0.0871, 0.684, 0.8831], ["O", 0.6766, 0.9692, 0.2133], ["Hf", 0.5289, 0.5825, 0.7002], ["O", 0.4198, 0.0841, 0.1472], ["O", 0.5053, 0.4507, 0.558], ["O", 0.4008, 0.8029, 0.4474], ["O", 0.2808, 0.0307, 0.3899], ["O", 0.9541, 0.9639, 0.9652]]}, "run_times": ["r²SCAN and HSE06 on the channel in our DFT code, 2 runs (3 to 12 atoms): 10 to 58 s each on 16 vCPUs (AMD EPYC).", "melt, quench and vibrations of the glass with PET-MAD, 6 runs (102 atoms): 838 to 933 s each on 4 vCPUs (Intel Xeon).", "r²SCAN relaxation of the glass in our DFT code, 6 runs (102 atoms): 213 to 309 s each on 16 vCPUs (AMD EPYC).", "levels of the glass in our DFT code, once with HSE06 and twice with dielectric-dependent PBE0, 6 runs (102 atoms): 456 to 827 s each on 16 vCPUs (AMD EPYC, Intel Xeon).", "melt and quench of the film with PET-MAD, 16 runs (132 atoms): 987 to 2,175 s each on 4 vCPUs (AMD EPYC, Intel Xeon).", "relaxation of the sheet on the film with PET-MAD and D3, 16 runs (168 atoms): 378 to 940 s each on 4 vCPUs (AMD EPYC, Intel Xeon).", "r²SCAN+rVV10 relaxation of the stack in our DFT code, 16 runs (168 atoms): 111 to 201 s each on 16 vCPUs (AMD EPYC)."]}